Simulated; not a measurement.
{"formula": "Zr2Cu2In", "space_group": "P4_2/mnm", "property": "vacancy", "of": {"defect": "Zr vacancy", "site": ["Zr", "4g", 0.3079, 0.6921, 0], "charge": 0}, "method": {"name": "r²SCAN supercell, relaxed in a fixed cell", "program": "dft", "known_error": "In 25 pure metals the vacancy's energy was 0.3 eV from the measured one on average and up to 1.1 eV off; no alloy or metallic compound was checked, and of magnetic compounds only two oxides, whose O vacancies were 0.3 and 0.9 eV too high."}, "notes": ["It is in a ferromagnetic supercell of 60 atoms that repeats every 9.9 Å.", "In the compound the chemical potential of Zr is at most its element's, and wherever it is lower, the vacancy costs less by as much.", "An element's sites are numbered in the order in which the structure lists them."], "caution": "The crystal's structure or ground state is in some doubt; see the notes after the results.", "structure": {"cell": {"a": 7.221, "c": 6.842}, "sites": [["Zr", "4f", 0.1512, 0.1512, 0], ["Zr", "4g", 0.3079, 0.6921, 0], ["Cu", "8j", 0.3772, 0.3772, 0.2019], ["In", "4d", 0, 0.5, 0.25]], "relaxed_in": "r²SCAN", "starting_structure": "a calculated one from the Open Quantum Materials Database"}, "values": {"formation_energy_with_its_atom_put_in_its_element_eV": 2.71, "the_same_with_no_atom_moved_eV": 2.9, "element_as": "ω-Zr (space group P6/mmm, lower in r²SCAN than its usual form)", "change_of_net_moment_muB": -2.4}, "ground_state": {"method": "r²SCAN", "program": "dft", "energy_above_hull_meV_per_atom": 0, "magnetic_order": "ferromagnetic", "kind_of_order_is_decided_in_this_method": false}, "notes_on_the_results": {"notes": ["Of the sites that DFT relaxed, the cheapest is Zr2.", "Relaxing moves the nearest atoms: 6 Cu by 0.07 Å inwards on average; 4 In by 0.08 Å inwards on average.", "A learned potential (PET-OMat) gave DFT its first guesses, and found no other low minimum by pushing the atoms around this vacancy. Also relaxed: Zr1, 0.22 eV higher (its largest move is Zr's 0.08 Å). That comparison is only on the relaxation's coarser k-points.", "The remaining notes are on the crystal's structure and ground state.", "The magnetic order is undecided, since the lowest states are too close to rank with confidence. DFT often gives a metal weak moments that the real one lacks, so this one's may not be real."]}, "run_times": {"this_property": ["The learned potential PET-OMat, relaxations of a supercell with a vacancy (59 atoms, 2 defect positions): 25 s on 16 vCPUs (Intel Xeon).", "r²SCAN relaxation in a fixed cell, 3 runs (18 k-points, spin-polarised, 4 steps): from 2.4 min (60 atoms) to 3.4 min (59 atoms) on 16 vCPUs (AMD EPYC), summing to 8.3 min.", "r²SCAN single point, 4 runs (spin-polarised): from 1.7 min (20 atoms, 432 k-points) to 10 min (59 atoms, 144 k-points) on 16 vCPUs, summing to 16 min.", "r²SCAN single point (20 atoms, 54 k-points, spin-polarised): 36 s on 4 vCPUs (AMD EPYC).", "Together these used 6.5 vCPU-hours.", "Its runs, timed or not, include those on the perfect crystal, but not any shared ones behind its element's energy."]}}